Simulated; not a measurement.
{"formula": "CaZn3O4", "space_group": "Cm", "property": "elastic stiffness", "method": {"name": "r²SCAN, from the stresses under strains of about 1% with the atoms relaxed, at 0 K", "program": "dft", "known_error": "In our tests of r²SCAN on semiconductors and insulators without moments, the bulk modulus was typically 6% from the measured one (167 crystals), and the shear modulus 4%, mostly too high (57)."}, "notes": ["The constants are the independent ones, in Voigt's notation, with x along a and y in the plane of a and b.", "The first three moduli are a polycrystal's, as Hill's means of Reuss's and Voigt's bounds, and they give the sound speeds and the Debye temperature. The hydrostatic bulk modulus is a single crystal's, in the limit of zero pressure. The minimum conductivity is Cahill's estimate of what vibrations alone would carry in the same solid fully disordered, at high temperature, and isn't the crystal's.", "An elastically stable crystal can still have unstable vibrations.", "The remaining notes are on the crystal's structure and ground state.", "The gap of an oxide of Zn, Cd, In or tetravalent Sn in r²SCAN is often half the real one."], "caution": "The crystal's structure or ground state is in some doubt; see the notes after the results.", "values": {"bulk_modulus_GPa": 123, "shear_modulus_GPa": 26.3, "young_modulus_GPa": 73.5, "poisson_ratio": 0.4, "elastically_stable": true, "elastic_constants_GPa": {"C11": 161, "C12": 98.4, "C13": 99.5, "C22": 180, "C23": 102, "C33": 167, "C44": 22.7, "C55": 16.4, "C66": 29.1, "C15": 3.3, "C25": 0.1, "C35": 1.8, "C46": -3.2}, "density_g_per_cm3": 4.78, "hydrostatic_bulk_modulus_GPa": 123, "bulk_modulus_bounds_GPa": [123, 123], "shear_modulus_bounds_GPa": [25.1, 27.5], "universal_anisotropy_index": 0.48, "bulk_over_shear_modulus": 4.68, "young_moduli_along_x_y_z_GPa": [89.4, 103, 90.8], "linear_compressibilities_along_x_y_z_per_TPa": [3.13, 2.3, 2.73], "longitudinal_sound_speed_km_per_s": 5.75, "transverse_sound_speed_km_per_s": 2.35, "mean_sound_speed_km_per_s": 2.65, "debye_temperature_K": 336, "minimum_lattice_thermal_conductivity_W_per_m_K": 1.0}, "structure": {"cell": {"a": 12.103, "b": 3.374, "c": 5.784, "beta": 117.89}, "sites": [["Ca", "2a", 0, 0, 0], ["Zn", "2a", 0.2402, 0, 0.8913], ["Zn", "2a", 0.5006, 0, 0.4877], ["Zn", "2a", 0.7557, 0, 0.4133], ["O", "2a", 0.0552, 0, 0.6887], ["O", "2a", 0.3087, 0, 0.2922], ["O", "2a", 0.5742, 0, 0.2545], ["O", "2a", 0.7935, 0, 0.7895]], "relaxed_in": "r²SCAN", "starting_structure": "a calculated one from the Alexandria database"}, "ground_state": {"method": "r²SCAN", "program": "dft", "energy_above_hull_meV_per_atom": 100, "magnetic_order": "none"}, "notes_on_the_results": {"notes": ["The remaining notes are on the crystal's structure and ground state.", "Learned potentials relaxed some other structures of this formula and put them higher, and DFT didn't calculate them, so one may still be lower."]}, "run_times": {"this_property": ["r²SCAN relaxation in a fixed cell for the elastic constants, 9 runs (8 atoms, 200 k-points): from 15 s (2 steps) to 2.4 min (4 steps) on 4 vCPUs, summing to 6.2 min."]}}